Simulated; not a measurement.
{"formula": "As2Se3", "space_group": "C2/m", "property": "point defect", "of": {"defect": "Mg on As's site", "site": ["As", "4i", 0.2955, 0, 0.8623]}, "method": {"name": "r²SCAN+rVV10 supercell at one k-point, searched from several starting structures in PBEsol, corrected for its size, and set against HSE06's band edges, with the energies of the states that are stable or nearly so from a larger supercell of 100 atoms", "program": "VASP 6.6.1, with our DFT code for the band edges and the permittivity, and pydefect 0.10.1 for the correction", "known_error": "Twenty-four acceptors' levels were 0.26 eV from measured ones on average, and mostly too deep; formation energies were 0.5 eV off for Schottky and Frenkel pairs, nearly all in halides, and a like calculation of neutral oxygen vacancies was 0.8 eV off; those tests had no larger supercell, with which 21 acceptors' error fell from 0.22 to 0.16 eV."}, "notes": ["Only the nearest neighbours are listed, so longer bonds may be left out. An element's sites are numbered in the order in which the structure lists them.", "The remaining notes are on the crystal's structure and ground state.", "The measured crystal that matches it was made under high pressure, and may be only metastable at normal pressure.", "A real form can lie above another if it is made at high pressure or temperature. DFT can also misrank two forms, as r²SCAN puts rutile above anatase, and hcp Co above bcc."], "caution": "The crystal's structure or ground state is in some doubt; see the notes after the results.", "structure": {"cell": {"a": 13.679, "b": 3.734, "c": 9.503, "beta": 94.74}, "sites": [["As", "4i", 0.1154, 0, 0.4328], ["As", "4i", 0.2955, 0, 0.8623], ["Se", "4i", 0.1309, 0, 0.9661], ["Se", "4i", 0.2728, 0, 0.3346], ["Se", "4i", 0.4665, 0, 0.7111]], "relaxed_in": "r²SCAN+rVV10", "starting_structure": "a measured one from the Crystallography Open Database"}, "values": {"host_band_gap_eV": 1.06, "stable_charges": [0, -1], "transition_levels": [{"charges": "0/-1", "above_valence_band_eV": 0.0, "below_conduction_band_eV": 1.05, "kind": "shallow acceptor"}], "formation_energy_with_fermi_level_at_valence_band_top_eV": {"+1": 0.96, "0": 0.55, "-1": 0.55}, "formation_energy_with_fermi_level_in_mid_gap_eV": 0.02, "growth_for_these_energies": {"favours_the_defect": "most", "chemical_potentials_from_elements_at_0_K_eV": {"Mg": -2.88, "As": -0.21}, "in_equilibrium_with": ["solid MgSe from the Materials Project", "solid MgSe₂ from the Materials Project"]}}, "ground_state": {"method": "r²SCAN+rVV10", "program": "our DFT code", "energy_above_hull_meV_per_atom": 14, "magnetic_order": "none"}, "notes_on_the_results": {"notes": ["Charges from +1 to −1 were calculated, in a supercell of 50 atoms whose images lie 9.5 Å apart. There, at one mean-value k-point, away from Γ, VASP relaxed 29 defect structures with PBEsol, and then, with r²SCAN+rVV10, the best at each charge that the defect held. A relaxation stops, often at its first step in the second functional, once it is predicted to gain under 4 meV more in the first or 8 meV in the second, and that gain is counted. One that runs out of steps may have up to 50 meV left. The size correction (after Kumagai and Oba) uses a static permittivity of 13 to 99 by axis. Each of two sites of As had its own search through the charges. The numbers here are for the site As2, on which the defect costs least in r²SCAN+rVV10, to within 0.05 eV, at a charge of −1.", "Aligned by the mean electrostatic potential, HSE06's valence-band top lies 0.13 eV below r²SCAN+rVV10's, and its conduction-band bottom 0.18 eV above r²SCAN+rVV10's, whose gap is 0.75 eV with the supercell's settings. Unless it is said below, a deep level stays put while those edges move, so its depth changes by that edge's shift.", "With r²SCAN+rVV10, VASP also relaxed the states that are stable or nearly so in a larger supercell, of 100 atoms whose images lie 13.7 Å apart, and corrected them likewise. That changed their energies by +0.19 eV at +1 and +0.14 eV at −1. The results include those changes, while the structures and any other state's energy are the first cell's. Counting from the valence-band top, the first cell alone gave (0/−1) shallow, under 0.01 eV from the valence-band top by a hydrogen-like model. A still larger cell might move the formation energy by up to as much again, either way.", "The level (0/−1) is shallow: no deeper state of its hole was found by a search that began in PBEsol, and a hydrogen-like model with a calculated band mass of 0.57 free-electron masses binds it by under 0.01 eV. No positive state was found to be stable in the gap (though the crossing (+1/−1) lies only 0.20 eV inside the valence band).", "At a charge of −1, it has 6 Se at 2.66 to 2.71 Å, where As had 6 Se at 2.53 to 2.84 Å.", "At a charge of +1 it or the atoms near it can rearrange, but the best such structure that was found misses being stable by 0.41 eV where it comes nearest: it has 6 Se at 2.62 to 2.76 Å, where As had 6 Se at 2.53 to 2.84 Å, and lies 0.4 Å off the site, and one Se atom has moved 1.0 Å off its site.", "The levels on the other site are only for information, and are from r²SCAN+rVV10's energies in the first supercell, counted from HSE06's valence-band top. On As1 it costs 0.52 eV more in mid-gap, and has (0/−1) shallow, under 0.01 eV from the valence-band top by a hydrogen-like model.", "With the Fermi level less than 0.50 eV below the conduction-band bottom its energy is below zero, so it would form until it had pushed the Fermi level back.", "The remaining notes are on the crystal's structure and ground state.", "The crystal lies 14 meV per atom above another structure of this formula, a measured one (COD 9011471) in space group P2_1/c, whose strongest bonds, judged by their lengths, form layers.", "At its size, the gap in r²SCAN+rVV10 is typically 20 to 40% too narrow, by our tests, and can be under half the real one."]}, "run_times": {"this_property": ["Our DFT code, r²SCAN single point, 2 runs (10 atoms): 6 s (40 k-points) and 14 s (160 k-points) on 4 vCPUs (AMD EPYC).", "Our DFT code, r²SCAN single point with band energies, 2 runs (10 atoms, 108 k-points): 7 s (bands at 67 k-points) and 11 s (bands at 157 k-points) on 16 vCPUs (AMD EPYC).", "Our DFT code, r²SCAN single point with band energies, 5 runs (10 atoms): from 9 s (108 k-points, bands at 10 k-points) to 18 s (108 k-points, bands at 55 k-points) on 4 vCPUs (AMD EPYC), summing to 65 s.", "Our DFT code, HSE06 single point with band energies (10 atoms, 81 k-points, bands at 13 k-points): 4.7 min on 16 vCPUs (AMD EPYC).", "Our DFT code, r²SCAN DFPT Γ-point phonons, permittivity and Born charges with their ground state (10 atoms, 108 k-points, 450-point k-mesh for the density and further k-points of its own for the field's response): 3.0 min on 16 vCPUs (AMD EPYC).", "pydefect, finite-size charge corrections, 28 runs: 2 to 3 s each on 4 vCPUs (Intel Xeon), summing to 77 s.", "Its runs, timed or not, include those on the perfect crystal, and any on an element, but not those behind its hull of competing phases."]}}